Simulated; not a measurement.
{"formula": "SrLaAuS3", "space_group": "P2_1/m", "property": "spin–orbit splittings at the band edges", "method": {"name": "r²SCAN with spin–orbit coupling", "program": "dft", "known_error": "In our tests on 11 semiconductors with no atom heavier than tellurium, r²SCAN's split-off energies were typically 5% under the measured ones (in Carrier and Wei, arXiv:cond-mat/0403409), while its gaps are usually too narrow, and its spin splittings have had only one test against measurement (Sakano et al., arXiv:1205.3005)."}, "notes": ["The bands, and so the gap, were made self-consistent with spin–orbit coupling, with no atom moved.", "The crystal has an inversion, which with time reversal keeps every level twofold, so no band's spins are split."], "caution": "The crystal's structure or ground state is in some doubt; see the notes after the results.", "values": {"r²SCAN_gap_without_the_coupling_eV": 0.54, "r²SCAN_gap_with_the_coupling_eV": 0.49, "valence_top_at": "Γ", "conduction_bottom_at": "Γ", "valence_spin_splitting_meV": 0, "valence_spin_splitting_coefficient_α_eV_Å": 0, "conduction_spin_splitting_meV": 0, "conduction_spin_splitting_coefficient_α_eV_Å": 0}, "structure": {"cell": {"a": 7.694, "b": 4.092, "c": 9.774, "beta": 103.49}, "sites": [["Sr", "2e", 0.278, 0.25, 0.3054], ["La", "2e", 0.7134, 0.25, 0.1519], ["Au", "2e", 0.1191, 0.25, 0.5868], ["S", "2e", 0.0182, 0.25, 0.814], ["S", "2e", 0.5584, 0.25, 0.8557], ["S", "2e", 0.702, 0.25, 0.4529]], "relaxed_in": "r²SCAN+rVV10", "starting_structure": "a calculated one from the Open Quantum Materials Database"}, "ground_state": {"method": "r²SCAN+rVV10", "program": "dft", "energy_above_hull_meV_per_atom": 120, "magnetic_order": "none"}, "notes_on_the_results": {"notes": ["Without the coupling, neither edge is a threefold level that lies clear of the other bands, so no split-off energy is given.", "The remaining notes are on the crystal's structure and ground state.", "The crystal's relaxation moved far from the starting structure.", "At its size, the gap in r²SCAN+rVV10 is typically 20 to 40% too narrow, by our tests, and can be under half the real one."]}, "run_times": {"this_property": ["r²SCAN single point, 2 runs (12 atoms): 6 s (36 k-points) and 13 s (120 k-points) on 4 vCPUs (AMD EPYC).", "r²SCAN single point with band energies (12 atoms, 80 k-points, bands at 141 k-points): 14 s on 16 vCPUs (AMD EPYC).", "r²SCAN single point with band energies (12 atoms, 80 k-points, bands at 5 k-points): 16 s on 4 vCPUs (AMD EPYC).", "r²SCAN+SOC single point with band energies (12 atoms, 60 k-points, with a search for the band edges over many further k-points): 16 s on 16 vCPUs (AMD EPYC).", "Together these used 10 vCPU-minutes."]}}